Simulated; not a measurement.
{"formula": "Zn2SnTe4", "space_group": "P-42m", "property": "Seebeck coefficient against doping and temperature", "of": {"carriers": "holes"}, "method": {"name": "Boltzmann equation at a constant relaxation time, on HSE06's bands with spin–orbit coupling, as our own script fitted them to its levels and r²SCAN's", "program": "The DFT code and BoltzTraP2 26.3.1", "known_error": "In our tests on five undoped semimetals at 300 K, it had the wrong sign in two, and missed the measured coefficients by 8 to 79 μV/K, while it gave another, Fe₂VAl, a false gap of about 1 eV. In later tests with the DFT code on ScAs and WSi₂, whose bands overlap by over 1 eV, it had the right signs, and missed their small coefficients by up to 7 μV/K. In our tests on 16 doped crystals with gaps under 1 eV in r²SCAN, it missed 66 measured coefficients by 20 μV/K in the median, and nine in ten by under 70."}, "notes": ["BoltzTraP2 interpolated the bands from 150 k-points that symmetry leaves distinct, and misses further points near the edges by about 2 meV.", "The undoped values hang on the gap, and the coefficient above all on the assumption that electrons and holes have the same relaxation time. At 300 K they hold only for a perfect crystal, since a real one's defects can outnumber so few carriers.", "Each mass is that of one parabolic band with as many holes and the same conductivity or Seebeck coefficient. Those are of the holes alone, and count the undoped crystal's own among them.", "The values without an axis are for grains of all orientations side by side.", "While one sign of carrier conducts, the coefficient depends on how the relaxation time changes with energy, and not on its length. The second set of values has scattering in proportion to the density of states, which in doped crystals missed measurements by more, nearly always falling short, and sometimes had the wrong sign.", "Doping only moves the Fermi level in the static crystal's bands, which is crude at 10²¹ per cm³. Phonon drag and polarons are left out, and whether the crystal can be so doped or so heated isn't calculated."], "caution": "Some of these results are doubtful; see the notes after them.", "structure": {"cell": {"a": 6.055, "c": 6.008}, "sites": [["Zn", "2e", 0.5, 0, 0], ["Sn", "1b", 0.5, 0.5, 0.5], ["Te", "4n", 0.2241, 0.2241, 0.257]], "relaxed_in": "r²SCAN+rVV10", "starting_structure": "a calculated one from the Alexandria database"}, "values": {"net_doping_per_cm3": [1e+18, 1e+19, 1e+20, 1e+21], "seebeck_coefficient_microvolt_per_K": {"300 K": [331, 182, 94, 38], "600 K": [-54, 259, 173, 77], "900 K": [-93, 44, 225, 110]}, "seebeck_coefficient_with_scattering_by_density_of_states_microvolt_per_K": {"300 K": [215, 69, 30, 15], "600 K": [-166, 43, 62, 26], "900 K": [-149, -130, 59, 37]}, "seebeck_coefficient_by_axis_microvolt_per_K": {"a": {"300 K": [372, 220, 103, 37], "600 K": [-77, 275, 182, 74], "900 K": [-102, 36, 231, 108]}, "c": {"300 K": [302, 147, 76, 41], "600 K": [-16, 236, 155, 81], "900 K": [-73, 58, 214, 113]}}, "conductivity_over_relaxation_time_1e18_per_ohm_m_s": {"300 K": [0.09, 0.71, 4.8, 37], "600 K": [0.33, 0.6, 4.5, 37], "900 K": [1.3, 1.2, 4.3, 35]}, "conductivity_over_relaxation_time_by_axis_1e18_per_ohm_m_s": {"a": {"300 K": [0.056, 0.52, 4.8, 38], "600 K": [0.31, 0.53, 4.5, 37], "900 K": [1.3, 1.2, 4.3, 36]}, "c": {"300 K": [0.16, 1.1, 5.0, 36], "600 K": [0.37, 0.74, 4.7, 36], "900 K": [1.3, 1.3, 4.4, 35]}}, "undoped_seebeck_coefficient_microvolt_per_K": {"300 K": -157, "600 K": -130, "900 K": -105}, "undoped_seebeck_coefficient_with_scattering_by_density_of_states_microvolt_per_K": {"300 K": -276, "600 K": -178, "900 K": -150}, "undoped_seebeck_coefficient_by_axis_microvolt_per_K": {"a": {"300 K": -240, "600 K": -152, "900 K": -115}, "c": {"300 K": -60, "600 K": -91, "900 K": -86}}, "undoped_conductivity_over_relaxation_time_1e18_per_ohm_m_s": {"300 K": 0.018, "600 K": 0.36, "900 K": 1.4}, "undoped_conductivity_over_relaxation_time_by_axis_1e18_per_ohm_m_s": {"a": {"300 K": 0.015, "600 K": 0.35, "900 K": 1.4}, "c": {"300 K": 0.026, "600 K": 0.4, "900 K": 1.4}}, "undoped_carriers_of_each_sign_per_cm3": {"300 K": 6.2e+16, "600 K": 1.7e+18, "900 K": 7.8e+18}, "fermi_level_below_the_valence_band_top_eV": {"300 K": [-0.04, 0.03, 0.14, 0.4], "600 K": [-0.12, -0.04, 0.11, 0.38], "900 K": [-0.15, -0.11, 0.06, 0.36]}, "conductivity_mass_in_electron_masses": {"300 K": [0.32, 0.4, 0.58, 0.75], "600 K": [0.51, 0.52, 0.62, 0.77], "900 K": [0.62, 0.62, 0.67, 0.8]}, "seebeck_mass_in_electron_masses": {"300 K": [0.3, 0.38, 0.72, 1.3], "600 K": [0.58, 0.61, 0.82, 1.3], "900 K": [0.83, 0.84, 0.95, 1.3]}, "highest_power_factor_over_relaxation_time_1e10_W_per_m_K2_s": {"300 K": 5.7, "600 K": 22, "900 K": 43}, "doping_at_that_power_factor_per_cm3": {"300 K": 6e+20, "600 K": 1e+21, "900 K": 1e+21}, "seebeck_coefficient_at_that_power_factor_microvolt_per_K": {"300 K": 49, "600 K": 77, "900 K": 110}, "with_a_coefficient_of_at_least_100_microvolt_per_K": {"highest_power_factor_over_relaxation_time_1e10_W_per_m_K2_s": {"300 K": 4.2, "600 K": 20}, "doping_at_that_power_factor_per_cm3": {"300 K": 8e+19, "600 K": 5e+20}, "seebeck_coefficient_at_that_power_factor_microvolt_per_K": {"300 K": 101, "600 K": 101}}, "gap_of_these_bands_eV": 0.19}, "ground_state": {"method": "r²SCAN+rVV10", "program": "dft", "energy_above_hull_meV_per_atom": 30, "magnetic_order": "none"}, "notes_on_the_results": {"notes": ["The bands are r²SCAN's, corrected by a fit to HSE06's own levels at 48 k-points. Near the edges the fit misses a point that is left out of it by about 9 meV, on average.", "The bands have a gap of 0.19 eV, against a gap of 0.04 eV in r²SCAN with spin–orbit coupling.", "Within 0.3 eV of their top, the valence bands have maxima at Γ (one valley) and at Γ (one valley, 0.19 eV lower).", "If the real crystal has a gap, even HSE06 may leave it too narrow or closed, since the structure was relaxed without one, which can move the bonds that set it.", "The undoped crystal's own electrons and holes change the coefficient by 10 μV/K or more up to 10¹⁹ per cm³ at 600 K and up to 10²⁰ at 900 K, and the second set's often at heavier doping and lower temperature too. Those values, of which some even have their sign reversed, hang on the gap, and on giving electrons and holes the same relaxation time.", "The highest power factor is sought among the dopings of 10¹⁷ to 10²¹ per cm³ that give the coefficient the carriers' own sign, and leave the Fermi level within 0.5 eV of the gap. At 600 and 900 K it is still rising at one of those limits. At 300 and 600 K its coefficient is under 100 μV/K in size, so the carriers' own conduction of heat would leave a poor thermoelectric.", "The remaining notes are on the crystal's structure and ground state.", "The ground state's bands, in r²SCAN+rVV10, touch or overlap only slightly, and that functional can close a real gap."]}, "run_times": {"this_property": ["r²SCAN single point, 2 runs (7 atoms): 8 s (48 k-points) and 23 s (392 k-points) on 4 vCPUs (Intel Xeon).", "r²SCAN single point with band energies, 2 runs (7 atoms, 200 k-points): 12 s (bands at 3 k-points) and 35 s (bands at 113 k-points) on 4 vCPUs (Intel Xeon).", "r²SCAN single point with band energies (7 atoms, 200 k-points, bands at 333 k-points): 13 s on 16 vCPUs (Intel Xeon).", "r²SCAN+SOC single point with band energies, 5 runs (7 atoms, 250 k-points): from 13 s (bands at 6 k-points) to 54 s (bands at 119 k-points) on 16 vCPUs (Intel Xeon), summing to 2.4 min.", "Gaussian-process model of a hybrid's correction to the bands, 4 runs: 2 to 3 s each on 4 vCPUs (Intel Xeon), summing to 10 s.", "HSE06+SOC single point with band energies, 3 runs (7 atoms, 3×3×3 k-mesh, light settings): from 2.4 min (bands at 12 k-points) to 4.6 min (bands at 18 k-points) on 16 vCPUs (Intel Xeon), summing to 9.4 min.", "BoltzTraP2, band interpolation and Boltzmann transport (7 atoms, 10 bands, 150 irreducible k-points): 12 s on 4 vCPUs (Intel Xeon).", "BoltzTraP2, band interpolation and search for valleys (7 atoms, 10 bands, 150 irreducible k-points): 11 s on 4 vCPUs (Intel Xeon).", "Together these used 3.3 vCPU-hours."]}}